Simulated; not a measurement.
{"formula": "ScPt2Al", "space_group": "Pmmm", "property": "plasma frequency and Fermi velocity", "method": {"name": "r²SCAN", "program": "The DFT code and BoltzTraP2 26.3.1", "known_error": "In our tests on 28 metals, its plasma frequencies missed the measured ones by 13% in the median and were mostly too high, most of all in the magnets Fe and FeSn, at 1.7 and 2.6 times the measured."}, "notes": ["The sums over the Fermi surface are at 300 K, without spin–orbit coupling. The plasma frequency is Drude's, unscreened. All electrons are taken to have one mean free path λ, which isn't calculated. Correlations that make electrons heavier are left out."], "caution": "Some of these results are doubtful; see the notes after them.", "structure": {"cell": {"a": 2.908, "b": 3.116, "c": 6.989}, "sites": [["Sc", "1a", 0, 0, 0], ["Pt", "2t", 0.5, 0.5, 0.2795], ["Al", "1c", 0, 0, 0.5]], "relaxed_in": "r²SCAN", "starting_structure": "a calculated one from the Alexandria database"}, "values": {"plasma_frequency_eV": 5.79, "rms_fermi_velocity_1e5_m_per_s": 7.9, "resistivity_times_mean_free_path_1e-16_ohm_m2": 12.1, "lowest_plasma_frequency_eV": 4.07, "highest_plasma_frequency_eV": 7.41, "resistivity_times_mean_free_path_along_best_axis_1e-16_ohm_m2": 7.56, "resistivity_times_mean_free_path_along_worst_axis_1e-16_ohm_m2": 21.5}, "ground_state": {"method": "r²SCAN", "program": "dft", "energy_above_hull_meV_per_atom": 77, "magnetic_order": "none"}, "notes_on_the_results": {"notes": ["The plasma frequency is 7.41 eV along b, 5.39 along c and 4.07 along a, with a root mean square of 5.79. On their own k-mesh, these sums have 0.33 states per eV and atom at the Fermi level.", "The resistivity times λ is 7.56 × 10⁻¹⁶ Ω m² along b, 14.2 along c and 21.5 along a, with a harmonic mean of 12.1.", "A check of the slopes at some points suggests that the interpolation makes the plasma frequency about 3% too low.", "The remaining notes are on the crystal's structure and ground state.", "Another structure of this formula, one from OQMD in space group P6_3/mmc, lies 62 meV per atom below the crystal."]}, "run_times": {"this_property": ["r²SCAN single point with band energies, 6 runs (4 atoms, 648 k-points): from 7 s (bands at 320 k-points) to 15 s (bands at 540 k-points) on 4 vCPUs, summing to 66 s.", "r²SCAN single point with band energies, 7 runs (4 atoms, 648 k-points): from 8 s (bands at 1,733 k-points) to 19 s (bands at 2,352 k-points) on 16 vCPUs (Intel Xeon), summing to 97 s.", "BoltzTraP2, band interpolation and Boltzmann transport, 3 runs (4 atoms, 5 bands): from 9 s (216 irreducible k-points) to 16 s (1,320 irreducible k-points) on 4 vCPUs (AMD EPYC), summing to 36 s.", "BoltzTraP2, band interpolation and Boltzmann transport, 2 runs (4 atoms, 5 bands): 48 s (3,465 irreducible k-points) and 5.2 min (9,407 irreducible k-points) on 32 vCPUs.", "Together these used 3.7 vCPU-hours."]}}